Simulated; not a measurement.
{"formula": "MgInBi2", "space_group": "P4/mmm", "property": "orbital make-up of the electronic states", "method": {"name": "r²SCAN+rVV10, with Löwdin's projections of the states", "program": "our DFT code", "known_error": "In our tests on 61 crystals, our DFT code and VASP agreed within 0.05 eV on a centre and 1 point on a share nine times in ten, but another choice of orbitals often changes a share by 10 to 60% of itself, and typically moves a centre by 0.1 eV, or by 0.3 for an early metal's d and 0.7 for a metal's p."}, "notes": ["Our DFT code projects the states on free atoms' orbitals, made orthogonal by Löwdin's method, and our own script averages over energy, so counts and shares are approximate.", "A shell's centre is the mean energy of the middle 80% of its filled states, over all its element's atoms, and its marks are the means around their 10% and 90% points. Its count includes its share of the bonds, so a formally empty shell has one too.", "Energies are from the Fermi level, and states are counted down to −17 eV. A shell may have gaps between its marks, so its centre is a mean and needn't be a level. Weight in a distant band can pull a mark far out, and the centre too.", "Densities of states are of both spins, and are converged to about 5%, except beside narrow peaks and in dips. Those at the Fermi level are averaged over about 0.1 eV, so beside a steep edge they take in its tail.", "The rest of the states lies in shells that aren't named, such as most elements' outer s, or in no orbital, as between the atoms. Most metals' empty p shells aren't projected on, so their neighbours' counts and shares take in part of that weight.", "These states are calculated without spin–orbit coupling, which would split Bi 6p and In 5p."], "values": {"filled_shells": {"In 5s": {"electrons_per_atom": 1.6, "centre_eV": -4.32, "lower_mark_eV": -6.8, "upper_mark_eV": -1.1}, "In 5p": {"electrons_per_atom": 1.4, "centre_eV": null, "lower_mark_eV": null, "upper_mark_eV": -0.7}, "Bi 6s": {"electrons_per_atom": 1.9, "centre_eV": -11.01, "lower_mark_eV": -12.4, "upper_mark_eV": -5.9}, "Bi 6p": {"electrons_per_atom": 3.6, "centre_eV": -2.91, "lower_mark_eV": -6.1, "upper_mark_eV": -0.6}}, "states_at_the_fermi_level_per_eV_per_atom": 0.46, "mean_states_per_eV_per_atom_in_ranges_from_the_fermi_level": {"−1.5 to 0 eV": 0.43, "−0.3 to 0 eV": 0.43, "0 to 0.3 eV": 0.48, "0 to 1.5 eV": 0.51}, "shares_at_the_fermi_level_percent": {"Bi 6p": 58, "In 5p": 19, "In 5s": 6, "Bi 6s": 3, "the rest": 13}, "states_at_the_fermi_level_per_eV_per_atom_of_its_element": {"In 5s": 0.12, "In 5p": 0.34, "Bi 6s": 0.029, "Bi 6p": 0.53}}, "structure": {"cell": {"a": 3.489, "c": 9.149}, "sites": [["Mg", "1a", 0, 0, 0], ["In", "1b", 0, 0, 0.5], ["Bi", "2h", 0.5, 0.5, 0.2251]], "relaxed_in": "r²SCAN+rVV10", "starting_structure": "a calculated one from the Alexandria database"}, "ground_state": {"method": "r²SCAN+rVV10", "program": "our DFT code", "energy_above_hull_meV_per_atom": 123, "magnetic_order": "none"}, "notes_on_the_results": {"notes": ["Part of In 5p lies far down, among the s bands, which pull its lower mark down to −11.7 eV, and can pull its centre too, which comes out at −4.25 eV, so neither is given as a value.", "Within 1.5 eV of the Fermi level the density of states, per eV and atom and averaged over about 0.1 eV, is highest (0.64) at the upper end of that range. Within 1.5 eV of the Fermi level it is lowest (0.36) at −0.75 eV."]}, "run_times": {"this_property": ["Our DFT code, r²SCAN+rVV10 single point with density of states (4 atoms, 400 k-points, 2,527-point k-mesh for the density of states): 25 s on 4 vCPUs (AMD EPYC)."]}}